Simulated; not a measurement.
{"formula": "BN", "space_group": "P6_3/mmc", "property": "point defect", "of": {"defect": "C on N's site"}, "method": {"name": "r²SCAN+rVV10 supercell at one k-point, searched from several starting structures in PBEsol, corrected for its size, and set against HSE06's band edges, with the energies of the states that are stable or nearly so from a larger supercell of 200 atoms", "program": "VASP 6.6.1, with our DFT code for the band edges and the permittivity, and pydefect 0.10.1 for the correction", "known_error": "Twenty-four acceptors' levels were 0.26 eV from measured ones on average, and mostly too deep; formation energies were 0.5 eV off for Schottky and Frenkel pairs, nearly all in halides, and a like calculation of neutral oxygen vacancies was 0.8 eV off; those tests had no larger supercell, with which 21 acceptors' error fell from 0.22 to 0.16 eV."}, "notes": ["Charges from +1 to −1 were calculated, in a supercell of 96 atoms whose images lie 9.9 Å apart. There, at one mean-value k-point, away from Γ, VASP relaxed six defect structures with PBEsol, and then, with r²SCAN+rVV10, the best at each charge that the defect held. A relaxation stops, often at its first step in the second functional, once it is predicted to gain under 4 meV more in the first or 8 meV in the second, and that gain is counted. One that runs out of steps may have up to 50 meV left. The size correction (after Kumagai and Oba) uses a static permittivity of 3.2 to 6.3 by axis.", "The remaining notes are on the crystal's structure and ground state.", "The gap in r²SCAN+rVV10 is typically 20 to 30% too narrow, by our tests."], "caution": "Some of these results are doubtful; see the notes after them.", "values": {"host_band_gap_eV": 5.52, "stable_charges": [0, -1], "further_charges_may_be_stable": true, "transition_levels": [{"charges": "0/-1", "above_valence_band_eV": 2.54, "below_conduction_band_eV": 2.98}], "formation_energy_with_fermi_level_at_valence_band_top_eV": {"0": 1.78, "-1": 4.32}, "formation_energy_with_fermi_level_in_mid_gap_eV": 1.56, "growth_for_these_energies": {"favours_the_defect": "most", "chemical_potentials_from_elements_at_0_K_eV": {"C": 0.0, "N": -2.66}, "in_equilibrium_with": ["elemental C", "solid B₄C from the Materials Project"]}, "unpaired_electrons": {"0": 1, "-1": 0}, "capture_of_a_carrier": {"charge_before": 0, "captures": "electron", "zero_phonon_line_eV": 2.98, "relaxation_energy_eV": 0.35, "mean_phonon_energy_meV": 163, "huang_rhys_factor": 2.1, "classical_barrier_to_nonradiative_capture_eV": 4.94, "emission_peak_if_radiative_eV": 2.63, "emission_width_at_300_K_eV": 0.56}}, "structure": {"cell": {"a": 2.501, "c": 6.526}, "sites": [["B", "2c", "1/3", "2/3", 0.25], ["N", "2d", "1/3", "2/3", 0.75]], "relaxed_in": "r²SCAN+rVV10", "starting_structure": "a measured one from the Crystallography Open Database"}, "ground_state": {"method": "r²SCAN+rVV10", "program": "our DFT code", "energy_above_hull_meV_per_atom": 0, "magnetic_order": "none"}, "notes_on_the_results": {"notes": ["Aligned by the mean electrostatic potential, HSE06's valence-band top lies 0.54 eV below r²SCAN+rVV10's, and its conduction-band bottom 0.23 eV above r²SCAN+rVV10's, whose gap is 4.76 eV with the supercell's settings. Unless it is said below, a deep level stays put while those edges move, so its depth changes by that edge's shift.", "With r²SCAN+rVV10, VASP also relaxed the states that are stable or nearly so in a larger supercell, of 200 atoms whose images lie 12.5 Å apart, and corrected them likewise. That changed their energies by −0.05 eV at +1, −0.01 eV at 0 and +0.04 eV at −1. The results include those changes, while the structures, the relaxation that follows a capture and any other state's energy are the first cell's. Counting from the valence-band top, the first cell alone gave (+1/0) at 0.33 eV; (0/−1) at 2.49 eV. Not all of that is settled.", "It isn't clear whether one of its orbitals shifts with a band edge from r²SCAN to HSE06, which leaves its donor level (between 5.15 and 5.52 eV below the conduction-band bottom) unsettled.", "At a charge of −1, it has 3 B at 1.46 Å, where N had 3 B at 1.44 Å. At a charge of 0, with one unpaired electron and 57% of the atoms' spin on one C, it has 3 B at 1.50 Å, where N had 3 B at 1.44 Å. At a charge of +1, it has 3 B at 1.52 Å, where N had 3 B at 1.44 Å.", "At a charge of 0 the defect can capture an electron from the conduction-band bottom, which frees 2.98 eV. The atoms then move, by 0.3 amu^½ Å in mass-weighted distance, and give 0.35 eV to phonons, so the emission peaks at 2.63 eV. Of that relaxation, 0.13 eV is the correction for the cell's size, mostly for the ions' polarisation beyond it. The motion and its forces are only those within the cell. By the forces that set off that motion, the phonons' mean energy is 163 meV, and so the Huang–Rhys factor is 2.1. That makes the band 0.56 eV wide at half its height in the cold, and 0.56 eV at 300 K. The two states' parabolas cross 4.9 eV up, which is the classical barrier to capture without light. Any error in HSE06's gap passes into these energies. Stiff modes rule the phonons' mean energy, so the Huang–Rhys factor is a lower bound. In our tests in GaN, this method's emission peaks were 0.15 to 0.9 eV too low.", "The energy at a charge of +1 turns on whether one of its orbitals shifts with a band edge from r²SCAN to HSE06, so neither that nor its levels are settled. Whether a charge more positive than 0 is stable isn't known, since that turns on an energy that this method can't give.", "These numbers aren't settled, and are only for information. With the Fermi level at the valence-band top, the formation energy came out at 1.41 eV at a charge of +1. Counted from the valence-band top, the runs put the level (+1/0) at 0.37 eV.", "N₂ is taken as no richer than at 1000 K and 1 bar, and all else is at 0 K. With the Fermi level less than 1.20 eV below the conduction-band bottom its energy is below zero, so it would form until it had pushed the Fermi level back.", "Only the nearest neighbours are listed, so longer bonds may be left out. HSE06 often makes so wide a gap too narrow, by a few tenths of an eV or, in the widest, by over 2 eV, so levels may lie further from one edge or both than is given, and one just inside the true gap may be missed. The edges' error also passes into the formation energies of charged states, and of those with a shallow or localised carrier."]}, "run_times": {"this_property": ["Our DFT code, r²SCAN single point, 2 runs (4 atoms): 3 s (324 k-points) and 7 s (1,350 k-points) on 4 vCPUs.", "Our DFT code, r²SCAN single point with band energies, 4 runs (4 atoms): from 2 s (720 k-points, bands at 4 k-points) to 4 s (324 k-points, bands at 140 k-points) on 4 vCPUs, summing to 12 s.", "Our DFT code, HSE06 single point with band energies (4 atoms, 192 k-points, bands at 6 k-points): 12 s on 16 vCPUs (AMD EPYC).", "Our DFT code, r²SCAN DFPT Γ-point phonons, permittivity and Born charges with their ground state (4 atoms, 324 k-points, 324-point k-mesh for the density and further k-points of its own for the field's response): 8 s on 4 vCPUs (Intel Xeon 6975P-C).", "pydefect, finite-size charge corrections, 10 runs: 2 to 3 s each on 4 vCPUs (AMD EPYC), summing to 25 s.", "Its runs, timed or not, include those on the perfect crystal, and any on an element, but not those behind its hull of competing phases."]}}